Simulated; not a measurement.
{"formula": "Sc2Mg2Ir4B", "space_group": "I4/mmm", "property": "electric field gradients and quadrupole couplings", "method": {"name": "r²SCAN", "program": "dft", "known_error": "These runs use's own PAW data, which differ from the ground state's."}, "notes": ["The gradients are for atoms at rest. Vzz is the tensor's principal value of largest size. A coupling is the size of eQVzz/h, for the isotope's tabulated quadrupole moment Q (Stone, IAEA, INDC(NDS)-0833, 2021).", "Spin–orbit coupling is left out, which can move the gradients at and beside Ir. In our tests it moved some heavy elements' by next to nothing, and Bi's in Bi₂Se₃ by over half."], "caution": "Some of these results are doubtful; see the notes after them.", "values": {"sites": {"Sc": {"Vzz_1e21_V_per_m2": -3.46, "asymmetry": 0.0, "isotope": "45Sc", "quadrupole_coupling_size_MHz": 18.4, "highest_NQR_line_MHz": 3.95}, "Mg": {"Vzz_1e21_V_per_m2": -0.09, "asymmetry": 0.0, "isotope": "25Mg", "quadrupole_coupling_size_MHz": 0.455, "highest_NQR_line_MHz": 0.136}, "Ir": {"Vzz_1e21_V_per_m2": 33.2, "asymmetry": 0.14, "Vzz_axis": "along c", "isotope": "191Ir", "quadrupole_coupling_size_MHz": 654, "highest_NQR_line_MHz": 328}, "B": {"Vzz_1e21_V_per_m2": 2.07, "asymmetry": 0.0, "isotope": "11B", "quadrupole_coupling_size_MHz": 2.03, "highest_NQR_line_MHz": 1.01}}}, "structure": {"cell": {"a": 6.021, "c": 7.531}, "sites": [["Sc", "4d", 0, 0.5, 0.25], ["Mg", "4e", 0, 0, 0.3], ["Ir", "8h", 0.2414, 0.2414, 0], ["B", "2a", 0, 0, 0]], "relaxed_in": "r²SCAN", "starting_structure": "a calculated one from the Alexandria database"}, "ground_state": {"method": "r²SCAN", "program": "dft", "energy_above_hull_meV_per_atom": 76, "magnetic_order": "none"}, "notes_on_the_results": {"notes": ["By Löwdin's projections in the DFT code, Ir's d orbitals hold 8.22 electrons, and dxy + dx²−y² − (dxz + dyz)/2 − dz² is −0.22, with z along the axis of Vzz. These counts move charge from anions to cations, so they compare only between sites with like neighbours, and to about 0.03 electron. A positive imbalance makes Vzz more positive, but uneven p orbitals, which aren't counted, often outweigh it.", "The gradient at Ir is less sure than the known error says.", "At Sc, Mg and B, a coarser mesh of k-points may change the gradient by up to a quarter, or by 0.04 × 10²¹ V/m² where it is small."]}, "run_times": {"this_property": ["r²SCAN single point with electric field gradients (9 atoms, 15×15×15 k-mesh): 98 s on 4 vCPUs (Intel Xeon).", "r²SCAN single point with electric field gradients on a coarser k-mesh as a check (9 atoms, 11×11×11 k-mesh): 30 s on 4 vCPUs (Intel Xeon).", "r²SCAN single point (9 atoms, 9×9×9 k-mesh): 19 s on 4 vCPUs (Intel Xeon).", "Together these used 9.8 vCPU-minutes."]}}